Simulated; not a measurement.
{"formula": "Sc6ZnIn5", "space_group": "Cmmm", "property": "Bader charges", "method": {"name": "r²SCAN, with Bader's analysis of the density", "program": "our DFT code", "known_error": "In our tests on over 100 crystals, our DFT code's and VASP's mean charges of an element differed by 0.01 e in the median, and by about 0.3 e at most, in perchlorates, where our DFT code's match a calculation with all the electrons."}, "notes": ["Sites are numbered by element in the order of the structure's list, and are given only where an element's atoms differ by 0.05 e or more.", "A Bader charge is not an oxidation state: in a salt it's usually smaller, and in an alloy it also counts how the atoms share the space.", "Our own script averages the atoms' charges, and gives any maximum of the density on a bond between two like atoms of a non-metal or metalloid to those atoms.", "Electrons between the atoms, as in an electride, count as an atom's unless the density has a maximum there.", "The remaining notes are on the crystal's structure and ground state.", "r²SCAN can give a metal moments that are too large, or that the real one lacks, and can choose the wrong order."], "structure": {"cell": {"a": 4.519, "b": 13.579, "c": 8.47}, "sites": [["Sc", "4k", 0, 0, 0.2421], ["Sc", "8n", 0, 0.3353, 0.2451], ["Zn", "2b", 0.5, 0, 0], ["In", "2c", 0.5, 0, 0.5], ["In", "4i", 0, 0.1638, 0], ["In", "4j", 0, 0.1668, 0.5]], "relaxed_in": "r²SCAN", "starting_structure": "a calculated one from the Alexandria database"}, "values": {"mean_charges_e": {"Sc": 1.29, "Zn": -1.15, "In": -1.32}, "charges_of_unlike_sites_e": {"In1": -1.28, "In2": -1.4, "In3": -1.25}, "mean_basin_volumes_Å3": {"Sc": 13.6, "Zn": 24.9, "In": 30.7}}, "ground_state": {"method": "r²SCAN", "program": "our DFT code", "energy_above_hull_meV_per_atom": 18, "magnetic_order": "antiferromagnetic"}, "run_times": {"this_property": ["Our DFT code, r²SCAN single point with Bader charges (12 atoms, 400 k-points, spin-polarised): 78 s on 16 vCPUs (AMD EPYC)."]}}